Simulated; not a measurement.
{"formula": "La2Zn2Ga", "space_group": "C2/m", "property": "electric field gradients and quadrupole couplings", "method": {"name": "r²SCAN", "program": "dft", "known_error": "In our tests on 74 crystals, none a known magnet or with a U, 83 quadrupole couplings lay typically 10% from the measured ones, but small ones can be far off, and in four salts with nearly degenerate d orbitals Fe's Mössbauer splittings were mostly 1.6 to 3 times too large."}, "notes": ["The gradients are for atoms at rest. Vzz is the tensor's principal value of largest size. A coupling is the size of eQVzz/h, for the isotope's tabulated quadrupole moment Q (Stone, IAEA, INDC(NDS)-0833, 2021). A site's number counts its element's sites in the structure's order.", "The gradients are those of the magnetic state, whose order, uneven filling of the orbitals or slight distortion can give a site a gradient or an asymmetry that the structure's symmetry forbids. Where it makes a site's atoms differ, the largest is given. An NQR line leaves out the hyperfine field of that order, which would split it."], "caution": "Some of these results are doubtful; see the notes after them.", "values": {"sites": {"La1": {"Vzz_1e21_V_per_m2": 3.31, "asymmetry": 0.44, "isotope": "139La", "quadrupole_coupling_size_MHz": 16.5, "highest_NQR_line_MHz": 3.46}, "La2": {"Vzz_1e21_V_per_m2": -16.3, "asymmetry": 0.5, "isotope": "139La", "quadrupole_coupling_size_MHz": 81.2, "highest_NQR_line_MHz": 16.9}, "Zn1": {"Vzz_1e21_V_per_m2": 5.82, "asymmetry": 0.1, "isotope": "67Zn", "quadrupole_coupling_size_MHz": 17.2, "highest_NQR_line_MHz": 5.14}, "Zn2": {"Vzz_1e21_V_per_m2": -2.53, "asymmetry": 0.01, "isotope": "67Zn", "quadrupole_coupling_size_MHz": 7.47, "highest_NQR_line_MHz": 2.24}, "Ga": {"Vzz_1e21_V_per_m2": 1.67, "asymmetry": 0.8, "Vzz_axis": "at 79° to its shortest bond (to Zn)", "isotope": "69Ga", "quadrupole_coupling_size_MHz": 6.91, "highest_NQR_line_MHz": 3.81}}}, "structure": {"cell": {"a": 11.113, "b": 4.617, "c": 10.246, "beta": 114.2}, "sites": [["La", "4i", 0.0834, 0, 0.3656], ["La", "4i", 0.1861, 0, 0.0552], ["Zn", "4i", 0.3911, 0, 0.3832], ["Zn", "4i", 0.4832, 0, 0.8665], ["Ga", "4i", 0.2313, 0, 0.7131]], "relaxed_in": "r²SCAN", "starting_structure": "a calculated one from the Alexandria database"}, "ground_state": {"method": "r²SCAN", "program": "dft", "energy_above_hull_meV_per_atom": 57, "magnetic_order": "ferromagnetic", "kind_of_order_is_decided_in_this_method": false}, "notes_on_the_results": {"notes": ["By Löwdin's projections, Ga's p orbital along the axis of Vzz holds 0.92 electrons, and the two across it 0.97 each on average. These counts move charge from anions to cations, so they compare only between sites with like neighbours, and to about 0.03 electron. In our tests an imbalance of under 0.2 electron followed the gradient poorly.", "At La1, La2, Zn1 and Zn2, a coarser mesh of k-points may change the gradient by up to a quarter, or by 0.04 × 10²¹ V/m² where it is small.", "Where the asymmetry is near 1, Vzz's sign and axis say little.", "The remaining notes are on the crystal's structure and ground state.", "Started from a learned potential's guess instead, DFT relaxes the crystal into another form, with space group C2/m and 24.47 Å³ per atom, which is 23 meV per atom lower.", "Another structure of this formula, one from Alexandria in space group C2/m too but with its atoms arranged differently, lies 23 meV per atom below the crystal.", "The magnetic order is undecided, since the lowest states are too close to rank with confidence. DFT often gives a metal weak moments that the real one lacks, so this one's may not be real."]}, "run_times": {"this_property": ["r²SCAN single point with electric field gradients, 2 runs (10 atoms, spin-polarised): 3.3 min (882 k-points) and 6.0 min (1,680 k-points) on 16 vCPUs (Intel Xeon).", "r²SCAN single point (10 atoms, 450 k-points, spin-polarised): 1.7 min on 16 vCPUs (Intel Xeon).", "Together these used 2.9 vCPU-hours."]}}